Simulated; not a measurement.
{"formula": "Rh2BiSb", "space_group": "P-6m2", "property": "Mössbauer parameters", "of": {"nucleus": "121Sb"}, "method": {"name": "r²SCAN", "program": "dft", "known_error": "In our tests its isomer shifts missed 16 measured ones by 0.5 mm/s on average, and its quadrupole couplings missed 83 measured ones of various elements, three of them Sb's, by 10% in the median."}, "notes": ["The parameters are for atoms at rest. Velocities are for the γ ray of 37.13 keV. The coupling is eQVzz, for the ground level's tabulated quadrupole moment Q of −543 mb (Stone, IAEA, INDC(NDS)-0833, 2021).", "The isomer shift is against InSb, from the density at the nucleus by a straight line that is fitted to the measured shifts of 16 sites. In our tests that line put InSb itself at +0.47 mm/s, and not at zero. How well it ranks similar crystals hasn't been tested.", "Spin–orbit coupling is left out, which can move the gradients at and beside Bi and Sb. In our tests it moved some heavy elements' by next to nothing, and Bi's in Bi₂Se₃ by over half."], "caution": "The crystal's structure or ground state is in some doubt; see the notes after the results.", "values": {"sites": {"Sb": {"isomer_shift_mm_per_s": 1.01, "quadrupole_coupling_mm_per_s": -3.34, "Vzz_1e21_V_per_m2": 7.63, "asymmetry": 0, "Vzz_axis": "along c"}}}, "structure": {"cell": {"a": 4.049, "c": 5.659}, "sites": [["Rh", "2g", 0, 0, 0.2577], ["Bi", "1c", "1/3", "2/3", 0], ["Sb", "1f", "2/3", "1/3", 0.5]], "relaxed_in": "r²SCAN", "starting_structure": "a calculated one, made by putting other elements into a structure from the Materials Project or the Crystallography Open Database and relaxing it with the learned potential PET-OMat"}, "ground_state": {"method": "r²SCAN", "program": "dft", "energy_above_hull_meV_per_atom": 21, "magnetic_order": "none"}, "notes_on_the_results": {"notes": ["By Löwdin's projections, Sb's valence shell holds 1.61 s and 3.20 p electrons, of which the p orbital along the axis of Vzz holds 1.04 electrons, and the two across it 1.08 each on average. These counts move charge from anions to cations, so they compare only between sites with like neighbours, and to about 0.03 electron. In our tests an imbalance of under 0.2 electron followed the gradient poorly. In a few test crystals an s electron was worth about −19 mm/s of shift, and a p electron +1.", "The remaining notes are on the crystal's structure and ground state.", "The crystal lies 21 meV per atom above another structure of this formula, one from our own calculations in space group P2_1/m."]}, "run_times": {"this_property": ["r²SCAN single point with electric field gradients (4 atoms, 15,680 k-points): 19 s on 16 vCPUs (AMD EPYC).", "r²SCAN single point with electric field gradients (4 atoms, 6,000 k-points): 22 s on 4 vCPUs (AMD EPYC).", "r²SCAN single point (4 atoms, 3,468 k-points): 35 s on 4 vCPUs (Intel Xeon).", "Together these used 8.9 vCPU-minutes."]}}